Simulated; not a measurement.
{"formula": "FeSeO4", "space_group": "Pmn2_1", "property": "band gap and magnetic moments under pressure", "method": {"name": "r²SCAN+U (U = 2.5 eV on Fe), from cells of slightly less and more volume with the shape and atoms relaxed, at 0 K", "program": "dft", "known_error": "In our tests of r²SCAN on nine mostly stiff crystals without moments, the gap's dE/d ln V was on average 1.0 eV from the measured one and its dE/dP 7 meV per GPa, though a soft crystal's error per GPa can be many times that, and those tests say nothing of a magnet's slopes."}, "notes": ["The remaining notes are on the crystal's structure and ground state.", "In our tests on oxides, the gap in r²SCAN with a U missed measured ones by 0.5 eV on average, and was about as often too wide as too narrow.", "r²SCAN+U can choose the wrong magnetic order, or give one to a crystal that really has none."], "values": {"gap_slope_with_pressure_meV_per_GPa": -20.6, "gap_slope_with_log_volume_eV": 1.59, "least_direct_gap_slope_with_log_volume_eV": 1.59, "log_moment_slope_with_log_volume": 0.03, "hydrostatic_bulk_modulus_GPa": 77.1}, "structure": {"cell": {"a": 6.103, "b": 4.963, "c": 4.833}, "sites": [["Fe", "2a", 0, 0.0682, 0], ["Se", "2a", 0, 0.6575, 0.4422], ["O", "2a", 0, 0.3465, 0.3389], ["O", "2a", 0, 0.6883, 0.7784], ["O", "4b", 0.2102, 0.8287, 0.3045]], "relaxed_in": "r²SCAN+U (U = 2.5 eV on Fe)", "starting_structure": "a calculated one from the Alexandria database"}, "ground_state": {"method": "r²SCAN+U", "program": "dft", "energy_above_hull_meV_per_atom": 116, "band_gap_eV": 2.09, "magnetic_order": "antiferromagnetic"}, "notes_on_the_results": {"notes": ["With 2% less and more volume (steps of 0.02 in ln V), and the shape and atoms relaxed, in the same magnetic order, the pressure changes by +1.63 and −1.46 GPa, which is a bulk modulus of 77.1 GPa. Each 1% of volume changes a by 0.27%, b by 0.38% and c by 0.34%.", "The r²SCAN+U gap changes by −31 meV when squeezed and by +33 meV when stretched, so dE/d ln V is 1.59 eV and dE/dP is −20.6 meV per GPa.", "The gap stays direct, so the least direct gap has nearly the same slope.", "The integral of the spin density's size, which is 0.66 μB per atom, changes by −0.05% when squeezed and by +0.05% when stretched, so d ln m/d ln V is 0.03.", "The remaining notes are on the crystal's structure and ground state.", "Another structure of this formula, one from the Materials Project in space group Cmcm, lies 40 meV per atom below the crystal."]}, "run_times": {"this_property": ["r²SCAN+U relaxation in a fixed cell, 6 runs (24 atoms, 120 k-points, spin-polarised): from 25 s (2 steps) to 2.0 min (5 steps) on 16 vCPUs, summing to 7.8 min.", "r²SCAN+U single point with band energies, 3 runs (24 atoms, 120 k-points, bands at 50 k-points, spin-polarised): 19 to 53 s each on 16 vCPUs, summing to 95 s.", "Together these used 2.5 vCPU-hours."]}}